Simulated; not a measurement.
{"formula": "Cd3ZnSe4", "space_group": "P-43m", "property": "shifts of the vibrations at Γ with pressure", "method": {"name": "harmonic modes at Γ, from force constants by displacements in r²SCAN+rVV10, in cells with 2% less and more volume, with the shape and atoms relaxed", "program": "The DFT code, with our own scripts for the modes and their slopes", "known_error": "In our tests on 14 insulators without moments, half of 62 measured slopes, all under 10 cm⁻¹ per GPa, were met within 0.4, and nine in ten within 1.1."}, "notes": ["A Grüneisen parameter is −d ln ν/d ln V, and a slope is that times the frequency over the bulk modulus, both at zero pressure and 0 K.", "Under 50 cm⁻¹ neither a Grüneisen parameter nor a slope counts as a value, since a small error in the forces can change them much.", "In our tests, two codes' Grüneisen parameters differed by up to 0.15 for lines above 170 cm⁻¹, and mostly by up to 0.4 for those from 90 to 150, and none under 90 was compared. For a line near 90 cm⁻¹ that pressure softens fast, they were −5.9 and −4.4.", "Polar modes are taken at their transverse frequencies.", "The remaining notes are on the crystal's structure and ground state.", "The gap in r²SCAN+rVV10 is typically 20 to 30% too narrow, by our tests."], "values": {"highest_mode_slope_cm-1_per_GPa": 7.6, "highest_mode_gruneisen_parameter": 2.22, "least_gruneisen_parameter_of_modes_from_50_cm-1": -2.5, "modes": [{"frequency_cm-1": 40, "symmetry": "T1", "allowed_in": "neither Raman nor infrared", "gruneisen_parameter": null, "slope_cm-1_per_GPa": null, "kinetic_energy_and_motion": "Cd 70%, Se 30%"}, {"frequency_cm-1": 51, "symmetry": "T2", "allowed_in": "Raman and infrared", "gruneisen_parameter": -2.5, "slope_cm-1_per_GPa": -2.2, "kinetic_energy_and_motion": "Cd 46%, Se 29%, Zn 25%"}, {"frequency_cm-1": 155, "symmetry": "T2", "allowed_in": "Raman and infrared", "gruneisen_parameter": 1.2, "slope_cm-1_per_GPa": 3.3, "kinetic_energy_and_motion": "Cd 73%, Zn 18%"}, {"frequency_cm-1": 174, "symmetry": "T2", "allowed_in": "Raman and infrared", "gruneisen_parameter": 1.61, "slope_cm-1_per_GPa": 4.9, "kinetic_energy_and_motion": "Se 62%, Cd 33%"}, {"frequency_cm-1": 181, "symmetry": "E", "allowed_in": "Raman", "gruneisen_parameter": 1.3, "slope_cm-1_per_GPa": 4.1, "kinetic_energy_and_motion": "Se 100%"}, {"frequency_cm-1": 183, "symmetry": "A1", "allowed_in": "Raman", "gruneisen_parameter": 1.48, "slope_cm-1_per_GPa": 4.7, "kinetic_energy_and_motion": "Se 100%"}, {"frequency_cm-1": 191, "symmetry": "T1", "allowed_in": "neither Raman nor infrared", "gruneisen_parameter": 1.84, "slope_cm-1_per_GPa": 6.2, "kinetic_energy_and_motion": "Se 70%, Cd 30%"}, {"frequency_cm-1": 197, "symmetry": "T2", "allowed_in": "Raman and infrared", "gruneisen_parameter": 2.22, "slope_cm-1_per_GPa": 7.6, "kinetic_energy_and_motion": "Se 56%, Zn 43%; stretches Zn–Se"}], "bulk_modulus_GPa": 57}, "structure": {"cell": {"a": 5.984}, "sites": [["Cd", "3c", 0, 0.5, 0.5], ["Zn", "1a", 0, 0, 0], ["Se", "4e", 0.2376, 0.2376, 0.2376]], "relaxed_in": "r²SCAN+rVV10", "starting_structure": "a calculated one from the Materials Project"}, "ground_state": {"method": "r²SCAN+rVV10", "program": "dft", "energy_above_hull_meV_per_atom": 9, "magnetic_order": "none"}, "notes_on_the_results": {"notes": ["A separate calculation of its harmonic spectrum, by frozen waves, found no imaginary mode at its own wavevectors."]}, "run_times": {"this_property": ["r²SCAN+rVV10 relaxation in a fixed cell, 2 runs (8 atoms, 256 k-points): 9 s (1 step) and 12 s (2 steps) on 16 vCPUs (AMD EPYC).", "r²SCAN+rVV10 relaxation in a fixed cell (8 atoms, 256 k-points, 2 steps): 21 s on 4 vCPUs (AMD EPYC).", "r²SCAN+rVV10 finite-difference Γ-point phonons with their ground state (8 atoms, 108 k-points): 77 s on 4 vCPUs (Intel Xeon 6975P-C).", "r²SCAN+rVV10 finite-difference Γ-point phonons with their ground state, 3 runs (8 atoms, 500 k-points): 68 to 79 s each on 16 vCPUs (AMD EPYC), summing to 3.8 min.", "Together these used 72 vCPU-minutes."]}}